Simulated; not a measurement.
{"formula": "Rb2AcPuO6", "space_group": "Fm-3m", "property": "band gap", "method": {"name": "HSE06, without phonons or spin–orbit coupling", "program": "dft", "known_error": "We have no test on such magnets, and in our tests on four magnetic dioxides of actinides HSE06 missed the measured gap by 0.3 eV on average."}, "notes": ["Whether the gap is direct is judged in the zone of the magnetic cell, which is twice as large as the crystal's primitive cell and folds its bands.", "Spin–orbit coupling, which is left out, splits a partly filled f shell, and may change this gap markedly.", "The remaining notes are on the crystal's structure and ground state.", "A partly filled 5f shell has several states in r²SCAN, and a calculation can end in one that is up to 0.1 eV per atom above the lowest, with another gap and another ranking of the magnetic orders.", "r²SCAN puts the filled 5f levels of plutonium too high and the empty ones too low, so the real gap may be much wider than r²SCAN's, as it was by 1.5 to 2 eV in our tests of three dioxides.", "r²SCAN can choose the wrong magnetic order, or give one to a crystal that really has none."], "caution": "The crystal's structure or ground state is in some doubt; see the notes after the results.", "values": {"band_gap_eV": 3.18, "gap_type": "indirect, but nearly direct", "least_direct_gap_eV": 3.2, "band_gap_with_spin_orbit_eV": null}, "structure": {"cell": {"a": 8.951}, "sites": [["Rb", "8c", 0.25, 0.25, 0.25], ["Ac", "4a", 0, 0, 0], ["Pu", "4b", 0.5, 0.5, 0.5], ["O", "24e", 0.2757, 0, 0]], "relaxed_in": "r²SCAN", "starting_structure": "a calculated one from the Alexandria database"}, "ground_state": {"method": "r²SCAN", "program": "dft", "energy_above_hull_meV_per_atom": 0, "band_gap_eV": 2.04, "band_gap_with_spin_orbit_eV": 1.38, "magnetic_order": "antiferromagnetic"}, "notes_on_the_results": {"notes": ["HSE06 with spin–orbit coupling isn't set up here for magnets. The change that the coupling makes in r²SCAN would leave a gap of 2.52 eV, but what it does to this partly filled shell there needn't hold in HSE06.", "The remaining notes are on the crystal's structure and ground state.", "The ground state's moments on plutonium are the spins alone, without the orbital moments that spin–orbit coupling brings. The real moments on plutonium, and their order, may be quite different, or they may vanish."]}, "run_times": {"this_property": ["HSE06 single point with band energies, 2 runs (20 atoms, 16 k-points, bands at 2 k-points, spin-polarised): 2.2 to 2.4 min each on 32 vCPUs (Intel Xeon).", "PBEsol+U single point, 2 runs (20 atoms, 16 k-points, spin-polarised): 14 to 40 s each on 4 vCPUs (Intel Xeon).", "PBEsol+U search for the lowest filling of the orbitals (20 atoms, 16 k-points, spin-polarised, light settings): 34 s on 4 vCPUs (Intel Xeon).", "Together these used 2.5 vCPU-hours."]}}